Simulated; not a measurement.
{"formula": "Cs3Cu2CdBr9", "space_group": "P-3m1", "property": "optical response and colour of a metal", "method": {"name": "r²SCAN+U+rVV10 (U = 3 eV on Cu)", "program": "dft", "known_error": "In our tests on 21 metals, its reflectance near 633 nm missed the measured one by 4 percentage points in the median, but by 19 to 28 in copper, TiN and AuAl₂, and in an earlier test by 38 in VN."}, "notes": ["The spectrum is that of independent particles, without local fields or spin–orbit coupling. The free electrons' damping isn't calculated, but taken as 0.1 eV. The transitions between bands are smeared by 0.1 eV, and their lifetimes, which would smooth peaks and dips, are left out.", "A reflectance is a flat surface's at normal incidence, and the colour is that of its mirror reflection in daylight. They and ε are means over polarisations. The film is free-standing and has that mean ε, and the sunlight is AM1.5G. The sphere is far smaller than the wavelength, and a value for a range is a mean over photon energy. The dip is the lowest clear local minimum from 390 to 750 nm, and its place is only rough.", "The lowest plasmon is taken as the first energy at which ε₁ rises through zero with an ε₂ under 2, or under 5 if that zero is sharp. The strongest peak of energy loss can lie far higher."], "caution": "The crystal's structure or ground state is in some doubt; see the notes after the results.", "values": {"unscreened_plasma_energy_of_free_electrons_eV": 1.62, "least_unscreened_plasma_energy_over_polarisations_eV": 1.46, "polarisation_of_plasmon_and_onset": "across c", "lowest_plasmon_eV": 1.44, "interband_onset_eV": null, "width_of_clear_window_above_plasmon_eV": 0.0, "reflectance_percent": {"450 nm": 8, "550 nm": 2, "633 nm": 5, "650 nm": 10}, "permittivity_at_633_nm": {"ε1": 0.64, "ε2": 0.75}, "dip_in_reflectance": {"wavelength_nm": 590, "reflectance_percent": 1}, "interband_ε2": {"0.5 eV": 14, "0.75 eV": 9.4, "1 eV": 2.7, "1.25 eV": 1.9, "1.5 eV": 1.5, "2 eV": 0.57, "3 eV": 0.75, "5 eV": 1.0}, "colour_CIELAB": {"L*": 21, "a*": 12, "b*": -23, "C*": 26}, "sunlight_absorbed_by_an_opaque_piece_percent": 76, "daylight_through_a_10_nm_film_percent": 97, "width_of_hyperbolic_range_eV": 0.0, "absorption_of_a_small_sphere_in_water_um2_per_um3": {"400 to 700 nm": 5.0, "700 to 1350 nm": 24}, "mean_interband_ε2_from_800_to_2500_nm": 4.9}, "structure": {"cell": {"a": 7.458, "c": 9.146}, "sites": [["Cs", "1a", 0, 0, 0], ["Cs", "2d", "1/3", "2/3", 0.3342], ["Cu", "2d", "1/3", "2/3", 0.8436], ["Cd", "1b", 0, 0, 0.5], ["Br", "3e", 0.5, 0, 0], ["Br", "6i", 0.1719, 0.8281, 0.6755]], "relaxed_in": "r²SCAN+U+rVV10 (U = 3 eV on Cu)", "starting_structure": "a calculated one from the Alexandria database"}, "ground_state": {"method": "r²SCAN+U+rVV10", "program": "dft", "energy_above_hull_meV_per_atom": 40, "magnetic_order": "none"}, "notes_on_the_results": {"notes": ["The free electrons' plasma energy is 1.62 eV (1.7 across c and 1.5 along c). The plasmon is given for light polarised across c, where the crystal conducts best. With the transitions between bands, the lowest plasmon lies at 1.44 eV, where that polarisation's ε₁ rises through zero and ε₂, with the free electrons' part, is 1.4. By axis, the lowest plasmons are: 1.44 eV across c and 1.36 eV along c.", "Up to 8 eV, the mean ε₂ of the transitions between bands has local peaks of 2.5 at 1.7 eV and 1.3 at 4.2 eV. For light polarised across c, the ε₂ of the transitions between bands is already over 1 at 0.3 eV, the lowest energy that is looked at, so no onset is given. But it falls under 1 higher up. Counting only energies below 5 eV, it stays there longest from 1.89 eV, and that stretch ends at 4.20 eV. It is over 1 at the plasmon, so no clear window, in which it would stay under 1, opens there.", "At 633 nm, depending on the polarisation, it reflects 4% across c and 6% along c, a contrast of 2 points.", "Between 0.5 and 5 eV, a small sphere of it in water absorbs with its most prominent peak at 1.10 eV, where its cross-section for each volume is 43 μm² per μm³ and ε is −3.1 + 2.3i for the polarisation that absorbs most. The sphere's plasmon needs ε₁ near −3.5 and a small ε₂.", "From 1.37 eV to 1.44 eV, ε₁ is negative for one polarisation and positive for another. But to count as hyperbolic it has to be larger in size than ε₂ in both, and no such range is 0.05 eV wide. Within that stretch it comes nearest at 1.41 eV, where ε is −0.30 + 1.4i across c and 0.32 + 1.8i along c.", "The remaining notes are on the crystal's structure and ground state.", "The ground state's Fermi level lies about 0.4 eV below a gap of about 1.4 eV, with 2 holes between them for every 15 atoms.", "The crystal comes out as a metal with its U, which suits insulators: a U favours moments, and an order of charges or orbitals that would open a gap can be missed."]}, "run_times": {"this_property": ["r²SCAN+U+rVV10 single point with independent-particle optics (15 atoms, 288 k-points, 194 bands, k·p interpolation between the k-points): 4.0 min on 16 vCPUs (Intel Xeon)."]}}